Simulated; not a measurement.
{"formula": "Ce4Ga2O4S5", "space_group": "P1", "property": "Bader charges", "method": {"name": "r²SCAN, with Bader's analysis of the density", "program": "our DFT code", "known_error": "In our tests on over 100 crystals, our DFT code's and VASP's mean charges of an element differed by 0.01 e in the median, and by about 0.3 e at most, in perchlorates, where our DFT code's match a calculation with all the electrons."}, "notes": ["Sites are numbered by element in the order of the structure's list, and are given only where an element's atoms differ by 0.05 e or more.", "A Bader charge is not an oxidation state: in a salt it's usually smaller, and in an alloy it also counts how the atoms share the space.", "Our own script averages the atoms' charges, and gives any maximum of the density on a bond between two like atoms of a non-metal or metalloid to those atoms.", "Electrons between the atoms, as in an electride, count as an atom's unless the density has a maximum there.", "The remaining notes are on the crystal's structure and ground state.", "r²SCAN leaves the 4f electron of trivalent Ce at the Fermi level, which can make an insulator a metal. A partly filled 4f shell has several states in r²SCAN, and a calculation can end in one that is up to 0.1 eV per atom above the lowest.", "r²SCAN can give a metal moments that are too large, or that the real one lacks, and can choose the wrong order."], "caution": "The crystal's structure or ground state is in some doubt; see the notes after the results.", "structure": {"cell": {"a": 3.897, "b": 7.871, "c": 9.594, "alpha": 101.66, "beta": 101.71, "gamma": 90.27}, "sites": [["Ce", "1a", 0, 0, 0], ["Ce", "1a", 0.0035, 0.4969, 0.0076], ["Ce", "1a", 0.3655, 0.6772, 0.7259], ["Ce", "1a", 0.3683, 0.1862, 0.7269], ["Ga", "1a", 0.0199, 0.2522, 0.366], ["Ga", "1a", 0.6859, 0.7333, 0.365], ["O", "1a", 0.433, 0.9611, 0.8609], ["O", "1a", 0.439, 0.4652, 0.8702], ["O", "1a", 0.9339, 0.7133, 0.8647], ["O", "1a", 0.9367, 0.2133, 0.8652], ["S", "1a", 0.1787, 0.5707, 0.3626], ["S", "1a", 0.5764, 0.2705, 0.1446], ["S", "1a", 0.5711, 0.7973, 0.1448], ["S", "1a", 0.7909, 0.9064, 0.5844], ["S", "1a", 0.7961, 0.3863, 0.5872]], "relaxed_in": "r²SCAN", "starting_structure": "a calculated one from the Materials Project"}, "values": {"mean_charges_e": {"Ce": 2.16, "Ga": 0.98, "O": -1.26, "S": -1.12}, "charges_of_unlike_sites_e": {"Ga1": 0.63, "Ga2": 1.34, "S1": -1.02, "S2": -1.14, "S3": -1.14, "S4": -1.13, "S5": -1.15}, "mean_basin_volumes_Å3": {"Ce": 17.2, "Ga": 17.8, "O": 11.6, "S": 26.2}}, "ground_state": {"method": "r²SCAN", "program": "our DFT code", "energy_above_hull_meV_per_atom": 43, "magnetic_order": "ferromagnetic", "kind_of_order_is_decided_in_this_method": false}, "notes_on_the_results": {"notes": ["The remaining notes are on the crystal's structure and ground state.", "The magnetic order is undecided, since the lowest states are too close to rank with confidence."]}, "run_times": {"this_property": ["Our DFT code, r²SCAN single point with Bader charges, with its SCF unconverged (15 atoms, 416 k-points, spin-polarised): 29 min on 16 vCPUs (Intel Xeon).", "Our DFT code, r²SCAN single point with Bader charges (15 atoms, 416 k-points, spin-polarised): 56 min on 32 vCPUs (Intel Xeon).", "Together these used 38 vCPU-hours."]}}